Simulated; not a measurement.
{"formula": "TbAgSe2", "space_group": "I4_1md", "property": "orbital make-up of the electronic states", "method": {"name": "r²SCAN, with Löwdin's projections of the states", "program": "our DFT code", "known_error": "In our tests on 61 crystals, our DFT code and VASP agreed within 0.05 eV on a centre and 1 point on a share nine times in ten, but another choice of orbitals often changes a share by 10 to 60% of itself, and typically moves a centre by 0.1 eV, or by 0.3 for an early metal's d and 0.7 for a metal's p."}, "notes": ["Our DFT code projects the states on free atoms' orbitals, made orthogonal by Löwdin's method, and our own script averages over energy, so counts and shares are approximate.", "A shell's centre is the mean energy of the middle 80% of its filled states, over all its element's atoms, and its marks are the means around their 10% and 90% points. Its count includes its share of the bonds, so a formally empty shell has one too.", "Energies are from the valence-band top, and states are counted down to −12 eV, or −17 for Tb 5d and Se 4p. A shell may have gaps between its marks, so its centre is a mean and needn't be a level. Weight in a distant band can pull a mark far out, and the centre too.", "The shares of the highest filled and the lowest empty state are means over any states that are degenerate with them. Those within 0.3 eV can differ, since a flatter band nearby can outweigh that state.", "The d shell of Tb is wide enough to take in part of the neighbours' states, so its weight in the filled states can be too high.", "These states are calculated without spin–orbit coupling, which would split Se 4p.", "The remaining notes are on the crystal's structure and ground state.", "Tb is calculated as trivalent, with its 4f electrons held in the core, so their moment and levels are left out. Its PAW file is pslibrary's, regenerated with an added f projector that was set by agreement with VASP.", "r²SCAN puts Cu's and Ag's filled d levels too high, so such a compound's gap is typically 0.6 to 1.1 eV too narrow, and can close."], "caution": "Some of these results are doubtful; see the notes after them.", "values": {"filled_shells": {"Ag 4d": {"electrons_per_atom": 9.9, "centre_eV": -3.76, "lower_mark_eV": -4.6, "upper_mark_eV": -2.3}, "Tb 5d": {"electrons_per_atom": 1.8, "centre_eV": null, "lower_mark_eV": null, "upper_mark_eV": -2.0}, "Se 4p": {"electrons_per_atom": 4.8, "centre_eV": -3.14, "lower_mark_eV": -4.8, "upper_mark_eV": -1.3}}, "shares_within_0.3_eV_of_the_valence_band_top_percent": {"Se 4p": 71, "Ag 4d": 24, "Tb 5d": 3, "the rest": 2}, "shares_within_0.3_eV_of_the_conduction_band_bottom_percent": {"Tb 5d": 12, "Se 4p": 5, "the rest": 83}, "shares_of_the_highest_filled_state_percent": {"Se 4p": 74, "Ag 4d": 23, "Tb 5d": 2, "the rest": 1}, "shares_of_the_lowest_empty_state_percent": {"Tb 5d": 8, "Se 4p": 1, "the rest": 91}}, "structure": {"cell": {"a": 5.677, "c": 12.34}, "sites": [["Ag", "4a", 0, 0, 0], ["Tb", "4a", 0, 0, 0.4642], ["Se", "4a", 0, 0, 0.2293], ["Se", "4a", 0, 0, 0.6956]], "relaxed_in": "r²SCAN", "starting_structure": "a calculated one from the Materials Project"}, "ground_state": {"method": "r²SCAN", "program": "our DFT code", "energy_above_hull_meV_per_atom": 39, "magnetic_order_without_4f_moments": "none"}, "notes_on_the_results": {"notes": ["Part of Tb 5d lies far down, among the s bands, which pull its lower mark down to −12.1 eV, and can pull its centre too, which comes out at −4.25 eV, so neither is given as a value.", "The rest of the states lies in shells that aren't named, such as most elements' outer s, or in no orbital, as between the atoms. At the conduction-band bottom it is so large that the named shells are a poor description. Most metals' empty p shells aren't projected on, so their neighbours' counts and shares take in part of that weight.", "The remaining notes are on the crystal's structure and ground state.", "The crystal's relaxation moved far from the starting structure.", "The crystal lies 39 meV per atom above another structure of this formula, one built by analogy with a form of TbAgTe₂, in space group P-42_1m."]}, "run_times": {"this_property": ["Our DFT code, r²SCAN single point with density of states (8 atoms, 5×5×5 k-mesh, 11×11×11 k-mesh for the density of states): 21 s on 16 vCPUs (AMD EPYC)."]}}